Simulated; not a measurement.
{"formula": "Sr2YCu2CoO7", "space_group": "Ima2", "property": "electronic permittivity and Born charges", "method": {"name": "HSE06 perturbation theory, with the ions held, on the structure from r²SCAN+U (U = 2.3 eV on Co), in its magnetic order", "program": "dft", "known_error": "In our tests of HSE06 on 15 magnetic insulators, beside four in which it gave no value or didn't finish, the electronic permittivity was typically 6% from the measured one, and no crystal's mean error was much over 10%, except in two compounds of Eu, whose values were 20 and 51% too high."}, "notes": ["The indices and the reflectance, at normal incidence, hold well below the gap and above the vibrations, and the polarisability is by Clausius and Mossotti's relation. A single permittivity is a mean over directions, and the single index and the reflectance follow from the mean electronic permittivity. The principal indices are listed lowest first, and the birefringence is their spread.", "Tensors have x along a and y in the plane of a and b, and a Born tensor is that of the atom at its site's listed position, with a row for each direction of the field. An element's sites are numbered in the structure's order.", "The structure's stability wasn't tested in HSE06.", "The remaining notes are on the crystal's structure and ground state.", "r²SCAN binds monovalent Cu in oxides too weakly against divalent Cu and the metal, by about 0.1 eV for each Cu atom in our test against measurement. So it makes Cu₂O unstable against CuO and Cu, though the real one is stable.", "r²SCAN+U can choose the wrong magnetic order, or give one to a crystal that really has none."], "caution": "Some of these results are doubtful; see the notes after them.", "values": {"electronic_permittivity": 4.5, "refractive_index": 2.12, "principal_refractive_indices": [2.097, 2.13, 2.139], "birefringence": 0.042, "reflectance_below_the_gap": 0.129, "electronic_polarisability_Å3_per_formula_unit": 21.5, "electronic_permittivity_tensor": [[4.4, 0, 0], [0, 4.54, 0], [0, 0, 4.58]], "born_charges_e": [{"site": "Sr", "mean": 2.55, "tensor": [[2.71, 0.03, 0.05], [-0.18, 2.51, -0.03], [0.18, -0.08, 2.43]]}, {"site": "Y", "mean": 3.94, "tensor": [[4.23, 0.05, 0], [0.03, 3.81, 0], [0, 0, 3.77]]}, {"site": "Cu", "mean": 2.01, "tensor": [[1.35, -0.03, 0.02], [0.13, 2.38, 0.01], [0, -0.01, 2.31]]}, {"site": "Co", "mean": 2.66, "tensor": [[3.66, 0, 0], [0, 2.02, -0.16], [0, 0.21, 2.3]]}, {"site": "O1", "mean": -1.99, "tensor": [[-1.59, 0, 0], [0, -1.98, 0.46], [0, 0.43, -2.41]]}, {"site": "O2", "mean": -2.34, "tensor": [[-2.03, -0.02, -0.01], [-0.01, -2.55, 0.36], [-0.02, 0.34, -2.44]]}, {"site": "O3", "mean": -2.27, "tensor": [[-1.97, 0, 0.01], [-0.02, -2.42, -0.32], [0.01, -0.37, -2.43]]}, {"site": "O4", "mean": -2.25, "tensor": [[-3.21, 0.49, 0.27], [0.68, -1.85, -0.09], [0.19, -0.02, -1.7]]}]}, "structure": {"cell": {"a": 22.829, "b": 5.439, "c": 5.384}, "sites": [["Sr", "8c", 0.1514, 0.0094, 0], ["Y", "4a", 0, 0, 0.0011], ["Cu", "8c", 0.0716, 0.5001, 0.0016], ["Co", "4b", 0.25, 0.5609, 0.9625], ["O", "4b", 0.25, 0.6146, 0.6078], ["O", "8c", 0.062, 0.2466, 0.2484], ["O", "8c", 0.0647, 0.7475, 0.2543], ["O", "8c", 0.1745, 0.0335, 0.516]], "relaxed_in": "r²SCAN+U (U = 2.3 eV on Co)", "starting_structure": "a calculated one from the Materials Project"}, "ground_state": {"method": "r²SCAN+U", "program": "dft", "energy_above_hull_meV_per_atom": 9, "magnetic_order": "antiferromagnetic"}, "notes_on_the_results": {"notes": ["Where the gap without exact exchange is narrow or closed, as it is here, HSE06's electronic permittivity can be far off.", "The remaining notes are on the crystal's structure and ground state.", "The crystal has moments on Cu, which has no U, and in our tests on such compounds the gap in r²SCAN+U was typically a third of HSE06's."]}, "run_times": {"this_property": ["HSE06 single point (26 atoms, 25 k-points, spin-polarised): 12 min on 16 vCPUs (AMD EPYC).", "HSE06 DFPT permittivity and Born charges with their ground state (26 atoms, 25 k-points, further k-points of its own for the field's response, spin-polarised): 16 min on 32 vCPUs (AMD EPYC).", "Together these used 12 vCPU-hours."]}}